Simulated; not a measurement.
{"material": "amorphous Si₄₅B₃₇N₁₈ at 2.664 g/cm³", "family": "covalent amorphous films", "design": {"base": "Si", "second": "N", "second_percent": 18, "third": "B", "third_percent": 37, "fourth": null, "fourth_percent": 0, "packing": 104}, "nominal_atomic_percent": {"B": 37.0, "N": 18.0, "Si": 45.0}, "method": "One cell of this glass, which learned potentials quenched from the melt and DFT then relaxed. One cell's values scatter about the glass's. Springs hindered gas molecules from forming while it was hot, and where there is Si they also hinder any O from bonding to C or H. The density is an input. So fast a quench leaves far more dangling bonds than a real film has, and the composition may really crystallise or unmix. VASP then calculated the cells in r²SCAN+rVV10 at one k-point, without spin. A cell counts as relaxed if no force is over 0.15 eV/Å. A learned potential proposes how the ions follow a strain or a field, and directions in which it slides are pinned. That can leave one cell's modulus a fifth too high. The moduli are Voigt's averages, an upper bound. Neighbours are counted within 0.4 Å of the sum of their covalent radii but not across four-membered rings, and their means are over the atoms other than hydrogen. The mean bond length averages each kind of bond's median, and leaves out bonds to hydrogen. The formation energy is from the elements' crystals and molecules, whose runs had their own cutoff and k-meshes, with no correction. The electrons' responses are plain r²SCAN's. The spectrum is of independent electrons on a finer mesh, with the empty bands raised by HSE06's shift. The index is at 633 nm, from ε∞ in a finite field, with that spectrum's dispersion. A defect's absorption can pull a cell's index below √ε∞.", "check_against_measurements": {"summary": "Against measurements on deposited films, at their measured densities, this method's mean error, and its root-mean-square error in a change, were: Young's modulus 15% high and 31% (9 cases, and 4 with no value); index 31% high and 76% (10 cases, and 7 with no value); dielectric constant κ 4% low and 23% (13 cases, and 1 with no value). Over amorphous materials of all sorts, they were 1% high and 2% for 50 bond lengths, and 1% high and 13% for 53 coordination numbers. The index did no better than predicting no change. No formation energy or thermal conductivity was compared.", "properties": {"Young's modulus": {"bar": "missed, with an error in a change of 31%, against a bar of 22% and 143% for predicting no change", "least_change_taken_as_resolved": "37%"}, "dielectric constant κ": {"bar": "missed, with an error in a change of 23%, against a bar of 15% and 40% for predicting no change", "least_change_taken_as_resolved": "27%"}, "mean bond length": {"bar": "missed, with an error in a change of 2.7% among films, against a bar of 2% and 22% for predicting no change", "least_change_taken_as_resolved": "4%"}, "mean coordination number": {"bar": "missed, with an error in a change of 13% (15% among films), against a bar of 10% and 69% for predicting no change", "least_change_taken_as_resolved": "17%"}}, "failed": {"refractive index": "an error in a change of 76%, against a bar of 3.5% and 18% for predicting no change"}}, "doubts": ["Its gap in r²SCAN is under 0.25 eV on the spectrum's finer mesh, and defect levels often inflate such a cell's ε∞, which here is 18.0."], "atoms_in_the_cell": {"B": 36, "N": 18, "Si": 44}, "density_g_per_cm3": 2.664, "youngs_modulus_gpa": 201.2, "mean_coordination": 4.286, "mean_bond_length_angstrom": 1.939, "formation_energy_ev_per_atom": -0.093, "pressure_gpa": 2.482, "bulk_modulus_gpa": 129.778, "shear_modulus_gpa": 81.024, "electronic_dielectric_constant": 18.024, "hse06_gap_between_levels_at_gamma_ev": 0.537, "failures": [], "structure_from_the_learned_potential": {"cubic_cell_side_angstrom": 10.537, "positions_angstrom": {"B": [[5.319, 10.127, 7.294], [3.588, 0.108, 7.743], [2.11, 4.473, 1.638], [7.001, 0.117, 2.045], [3.464, 3.867, 2.62], [2.807, 1.956, 0.519], [3.435, 3.613, 0.902], [2.659, 1.048, 2.069], [7.479, 0.949, 3.461], [4.29, 4.508, 5.337], [4.569, 4.619, 3.624], [5.185, 8.429, 7.549], [2.89, 8.76, 0.334], [5.099, 5.86, 4.827], [6.253, 6.215, 8.276], [4.894, 0.346, 8.793], [9.194, 9.687, 5.03], [1.579, 9.093, 3.608], [9.049, 8.462, 2.179], [9.114, 0.628, 4.05], [9.209, 8.169, 4.093], [7.659, 10.502, 4.854], [7.73, 8.012, 3.213], [6.688, 9.666, 3.545], [0.574, 3.594, 1.836], [7.687, 8.782, 4.78], [8.05, 8.623, 10.265], [2.296, 4.191, 8.732], [2.88, 9.095, 7.787], [4.562, 6.786, 0.755], [3.08, 3.939, 4.316], [1.694, 3.36, 0.405], [3.962, 2.211, 1.834], [7.233, 8.947, 1.904], [8.754, 5.958, 7.812], [8.31, 9.934, 1.094]], "N": [[3.165, 7.157, 0.068], [7.507, 5.577, 8.518], [9.109, 5.082, 4.357], [1.225, 3.886, 9.64], [4.978, 3.708, 6.349], [0.187, 6.254, 0.322], [9.002, 3.867, 10.144], [0.742, 6.088, 5.841], [6.348, 3.095, 8.789], [3.381, 3.256, 8.519], [3.875, 8.036, 8.018], [2.319, 5.589, 8.18], [6.622, 5.91, 5.029], [4.98, 5.505, 8.785], [6.516, 4.505, 0.502], [8.696, 6.705, 6.58], [6.185, 7.391, 7.443], [10.046, 5.573, 8.277]], "Si": [[5.171, 2.276, 5.369], [8.459, 2.558, 6.702], [8.295, 10.513, 9.624], [6.894, 6.286, 3.237], [4.733, 9.456, 3.837], [10.368, 4.895, 9.798], [1.612, 5.298, 4.554], [0.958, 8.586, 7.922], [7.257, 4.35, 2.05], [4.935, 3.82, 8.043], [6.613, 2.829, 3.664], [3.292, 1.588, 9.104], [3.035, 1.979, 3.88], [1.02, 9.22, 10.186], [9.993, 2.128, 4.923], [6.293, 1.482, 9.54], [0.01, 0.746, 9.873], [3.97, 0.234, 5.727], [9.83, 7.806, 0.432], [6.112, 8.154, 0.393], [0.863, 1.634, 1.388], [10.36, 10.105, 6.614], [6.739, 0.796, 6.396], [7.415, 4.223, 9.605], [9.211, 3.364, 1.283], [3.86, 7.485, 4.77], [4.882, 4.931, 0.276], [10.313, 9.684, 3.218], [0.878, 6.311, 7.513], [7.726, 4.314, 5.136], [9.729, 6.513, 5.174], [1.441, 1.379, 5.913], [5.501, 1.083, 1.167], [4.59, 9.808, 10.463], [3.526, 6.592, 8.851], [7.196, 7.346, 6.053], [1.982, 7.195, 3.245], [2.987, 9.648, 2.259], [10.505, 1.703, 7.719], [8.954, 1.027, 1.995], [4.631, 6.54, 2.731], [10.421, 4.044, 3.738], [1.79, 6.317, 1.083], [1.967, 9.476, 5.514]]}}, "structure_relaxed_by_dft": {"cubic_cell_side_angstrom": 10.537, "positions_angstrom": {"B": [[5.356, 10.114, 7.325], [3.594, 0.138, 7.706], [2.105, 4.456, 1.64], [6.996, 0.122, 2.051], [3.526, 3.821, 2.585], [2.812, 1.94, 0.537], [3.408, 3.632, 0.889], [2.686, 1.06, 2.11], [7.458, 0.953, 3.474], [4.194, 4.538, 5.386], [4.488, 4.681, 3.619], [5.206, 8.429, 7.57], [2.926, 8.776, 0.345], [5.037, 5.851, 4.867], [6.248, 6.202, 8.28], [4.913, 0.364, 8.794], [9.21, 9.692, 5.0], [1.544, 9.11, 3.542], [9.012, 8.448, 2.13], [9.117, 0.647, 4.032], [9.228, 8.168, 4.072], [7.66, 10.502, 4.852], [7.742, 7.995, 3.197], [6.713, 9.651, 3.524], [0.556, 3.557, 1.837], [7.699, 8.774, 4.773], [8.059, 8.596, 10.212], [2.283, 4.183, 8.756], [2.921, 9.101, 7.834], [4.558, 6.777, 0.772], [3.075, 3.897, 4.273], [1.662, 3.336, 0.413], [3.999, 2.231, 1.801], [7.2, 8.926, 1.894], [8.751, 5.941, 7.796], [8.295, 9.914, 1.073]], "N": [[3.162, 7.158, 0.094], [7.509, 5.576, 8.517], [9.146, 5.073, 4.36], [1.192, 3.857, 9.634], [4.857, 3.679, 6.383], [0.198, 6.251, 0.313], [8.992, 3.887, 10.169], [0.759, 6.09, 5.845], [6.36, 3.098, 8.789], [3.386, 3.26, 8.597], [3.891, 8.042, 8.062], [2.314, 5.584, 8.214], [6.594, 5.9, 5.034], [4.979, 5.497, 8.816], [6.507, 4.5, 0.51], [8.691, 6.674, 6.558], [6.174, 7.365, 7.427], [10.047, 5.571, 8.267]], "Si": [[5.131, 2.29, 5.378], [8.438, 2.543, 6.696], [8.283, 10.481, 9.536], [6.869, 6.305, 3.244], [4.752, 9.421, 3.803], [10.365, 4.895, 9.796], [1.643, 5.345, 4.54], [0.976, 8.6, 7.921], [7.218, 4.373, 2.077], [4.927, 3.815, 8.068], [6.622, 2.832, 3.694], [3.326, 1.563, 9.124], [2.905, 1.95, 3.924], [1.05, 9.221, 10.181], [9.985, 2.135, 4.928], [6.336, 1.478, 9.536], [10.524, 0.708, 9.882], [3.978, 0.185, 5.688], [9.842, 7.805, 0.426], [6.134, 8.133, 0.38], [0.888, 1.608, 1.39], [10.376, 10.112, 6.589], [6.709, 0.8, 6.368], [7.408, 4.235, 9.613], [9.175, 3.385, 1.306], [3.824, 7.542, 4.831], [4.874, 4.934, 0.27], [10.286, 9.707, 3.135], [0.89, 6.328, 7.525], [7.753, 4.326, 5.157], [9.743, 6.523, 5.163], [1.434, 1.393, 5.927], [5.535, 1.096, 1.154], [4.627, 9.811, 10.449], [3.524, 6.598, 8.883], [7.189, 7.328, 6.048], [1.988, 7.224, 3.22], [3.033, 9.66, 2.232], [10.512, 1.748, 7.735], [8.883, 1.083, 1.97], [4.638, 6.603, 2.778], [10.472, 4.04, 3.749], [1.791, 6.315, 1.101], [1.96, 9.492, 5.419]]}}, "run_times": ["melt and quenches on learned NEPs in LAMMPS, and an anneal on PET-MAD-S 1.6, 6 runs (98 to 102 atoms): 4,528 to 6,436 s each on 4 vCPUs (AMD EPYC).", "r²SCAN+rVV10 relaxation in VASP, 6 runs (98 to 102 atoms): 361 to 1,093 s each on 16 vCPUs (AMD EPYC, Intel Xeon).", "r²SCAN response to a field in VASP, 3 runs (98 to 102 atoms): 1,039 to 2,110 s each on 16 vCPUs (AMD EPYC, Intel Xeon).", "r²SCAN+rVV10 force constants in VASP, 3 runs (98 to 102 atoms): 548 to 569 s each on 16 vCPUs (AMD EPYC).", "r²SCAN+rVV10 elastic constants in VASP, 6 runs (98 to 102 atoms): 591 to 1,033 s each on 16 vCPUs (AMD EPYC, Intel Xeon).", "HSE06 levels in VASP, 4 runs (98 to 102 atoms): 70 to 97 s each on 16 vCPUs (AMD EPYC, Intel Xeon).", "r²SCAN optical spectrum in VASP, 4 runs (98 to 102 atoms): 279 to 432 s each on 16 vCPUs (AMD EPYC).", "r²SCAN response to a field in VASP, with no result: 65 s on 16 vCPUs (AMD EPYC)."]}